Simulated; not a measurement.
{"material": "P-31c Ti₆O(0001) on P-6m2 TaN(11-20)", "family": "joints between two conductors", "design": {"substrate": "TaN P-6m2", "film": "Ti6O", "fit": 1}, "method": "One abrupt interface between two stoichiometric slabs in vacuum, at 0 K, with the film strained to the substrate. Indices are on the axes of each space group's standard setting. Each crystal was relaxed beforehand in r²SCAN+rVV10 in VASP. The learned potential PET-MAD ranked its faces and endings, and with D3 chose the arrangement, and but for magnetic metals and some other magnets set the film's thinning and inner displacements and each slab's far face, which DFT holds as they are. r²SCAN+rVV10 in our DFT code (PAW, 480 eV, dipole correction) relaxed up to 6 Å on each side of the interface, and the same atoms of each slab alone, for up to three pairs of endings. The values are those of the pair with the highest work of separation less the cost of its two cuts, which is the potential's less what the bare slabs gain in DFT.", "check_against_measurements": {"summary": "The works were compared with published values for 30 pairs. The 6 pairs of solid elements, whose values rest on estimated surface energies, were 0.27 J/m² off (root mean square), but the 24 of a metal on a carbide, nitride or boride, mostly measured as liquid drops and then raised by 28% (the median by which the solid metals' calculated surface energies exceed their liquids' measured surface tensions), were 1.3 J/m² too high on average, and their differences hardly beat predicting none (1.15 against 1.26 J/m²). The work functions of 41 faces, nearly all of elements, were 0.31 eV off, and 0.11 eV too low on average. Works between other compounds, and the distance, are unchecked. About a fifth of the library was added after this comparison: most of its magnets, ordered alloys and semimetals, every crystal of over 24 atoms, and those with Pr, Nd or a noble gas.", "properties": {"work of separation": {"bar": "missed, with an error in a change of 1.18 J/m², against a bar of 0.45 and 1.44 for predicting no change", "least_change_taken_as_resolved": "1.45 J/m²"}, "contact potential": {"bar": "missed, with an error in a change of 0.41 eV, against a bar of 0.30 and 0.82 for predicting no change", "least_change_taken_as_resolved": "0.45 eV"}}}, "warnings": ["Nothing tests how far the two crystals would react in time, or whether this interface could be grown. Other faces, endings or oxygen contents can give very different values."], "substrate": {"formula": "TaN", "space_group": "P-6m2", "lattice_lengths_A": [2.931, 2.931, 2.881], "face": "(11-20)", "cells_in_the_ending": 1, "outer_planes_before_relaxing": "TaN, TaN at 1.5 Å, TaN at 2.9 Å", "on_the_relaxed_bare_face": "each element's outermost atom lies at a depth of 0.0 Å for Ta and 0.1 Å for N", "bare_work_function_eV": 4.7}, "film": {"formula": "Ti6O", "space_group": "P-31c", "lattice_lengths_A": [5.097, 5.097, 9.437], "face": "(0001)", "cells_in_the_ending": 1, "outer_planes_before_relaxing": "Ti₃, Ti₃ at 2.2 Å", "on_the_relaxed_bare_face": "each element's outermost atom lies at a depth of 0.0 Å for Ti and 3.5 Å for O", "note": "The lattice lengths are the unstrained crystal's, and the bare levels the strained film's.", "bare_work_function_eV": 4.74}, "fit": "2 cells of Ti₆O(0001) on 3 of TaN(11-20), with [11-20] along [1-100], in 43.9 Å² and 90 atoms; the film is strained by −0.4% and −2.1% in the plane and +0.7% along its normal", "values": {"work_of_separation_J_per_m2": 5.05, "shortest_distance_across_A": 2.23, "contact_potential_eV": 0.04}, "standard_errors": {}, "definitions": {"work_of_separation_J_per_m2": "The energy to part the interface into two relaxed slabs, with the film still strained.", "shortest_distance_across_A": "The shortest distance between an atom of the substrate and one of the film.", "contact_potential_eV": "The film's work function less the substrate's, on the bare faces that join."}, "search": ["the learned potential PET-MAD, with D3's dispersion, relaxed 32 placings of 2 pairs of endings, and has a work of separation of 5.53 J/m² for this one", "TaN ends, before relaxing and in one cell of its face, in TaN, TaN at 1.5 Å, TaN at 2.9 Å", "Ti₆O ends, before relaxing and in one cell of its face, in Ti₃, Ti₃ at 2.2 Å"], "other_endings": ["in the same DFT with Ti₆O ending in O, Ti₃ at 1.2 Å, which ranks 0.99 J/m² behind: contact potential −0.57 eV and work of separation 4.09 J/m², with a bare work function of 4.13 eV for Ti₆O and Ti–N nearest across (its joined cell's furthest atom, of O, moved 1.54 Å; less sure, for a rearranged joined cell)"], "bonding": "shortest distance across 2.23 Å (Ti–N, the film's atom first); contacts within 1.17 times their covalent radii and 0.7 Å of both atoms' shortest: Ti–N 20.5 per nm² at 2.23–2.45 Å, Ti–Ta 20.5 per nm² at 2.73–2.87 Å", "structure": {"cell_A": [[0.0, 5.076, 0.0], [-8.642, 0.0, 0.0], [0.0, 0.0, 38.4]], "symbols": "Ta N Ta N Ta N Ta N Ta N Ta N Ta N Ta N Ta N Ta N Ta N Ta N Ta N Ta N Ta N Ta N Ta N Ta N Ta N Ta N Ta N Ta N Ta N Ta N O Ti Ti Ti Ti Ti Ti O Ti Ti Ti Ti Ti Ti O Ti Ti Ti Ti Ti Ti O Ti Ti Ti Ti Ti Ti O Ti Ti Ti Ti Ti Ti O Ti Ti Ti Ti Ti Ti", "substrate_atoms": 48, "positions_from_the_learned_potential_A": [[-5.76, 2.41, 6.77], [-4.32, 0.94, 6.82], [-5.76, 0.01, 8.1], [-4.32, 3.38, 8.12], [-5.76, 2.54, 9.62], [-4.32, 0.84, 9.63], [-5.76, 0.0, 11.07], [-4.32, 3.39, 11.07], [-5.76, 2.54, 12.55], [-4.32, 0.86, 12.53], [-5.76, 5.07, 13.97], [-4.32, 3.38, 14.0], [-5.76, 2.53, 15.51], [-4.32, 0.85, 15.44], [-5.76, 5.02, 16.82], [-4.32, 3.38, 17.07], [-2.88, 2.41, 6.77], [-1.44, 0.94, 6.82], [-2.88, 0.01, 8.1], [-1.44, 3.38, 8.12], [-2.88, 2.54, 9.62], [-1.44, 0.84, 9.63], [-2.88, 0.0, 11.07], [-1.44, 3.39, 11.07], [-2.88, 2.54, 12.55], [-1.44, 0.86, 12.53], [-2.88, 5.07, 13.97], [-1.44, 3.38, 14.0], [-2.88, 2.53, 15.51], [-1.44, 0.85, 15.44], [-2.88, 5.02, 16.82], [-1.44, 3.38, 17.07], [-8.64, 2.41, 6.77], [-7.2, 0.94, 6.82], [-8.64, 0.01, 8.1], [-7.2, 3.38, 8.12], [-8.64, 2.54, 9.62], [-7.2, 0.84, 9.63], [-8.64, 0.0, 11.07], [-7.2, 3.39, 11.07], [-8.64, 2.54, 12.55], [-7.2, 0.86, 12.53], [-8.64, 5.07, 13.97], [-7.2, 3.38, 14.0], [-8.64, 2.54, 15.51], [-7.2, 0.85, 15.44], [-0.0, 5.02, 16.82], [-7.2, 3.38, 17.08], [-2.88, 0.78, 31.63], [-1.48, 1.6, 30.6], [-4.3, 1.6, 30.62], [-2.89, 4.22, 30.61], [-2.88, 2.51, 28.38], [-0.01, 2.51, 28.37], [-1.45, 5.02, 28.36], [-1.45, 3.33, 27.15], [-2.89, 4.13, 25.89], [-0.01, 4.15, 25.9], [-1.45, 1.65, 25.91], [-1.46, 0.01, 23.66], [-4.32, 0.0, 23.64], [-2.89, 2.49, 23.58], [-2.89, 0.84, 22.38], [-1.47, 1.64, 21.03], [-4.31, 1.64, 21.02], [-2.88, 4.15, 21.31], [-2.88, 2.35, 18.46], [-8.64, 2.36, 18.47], [-1.45, 4.75, 19.13], [-7.21, 3.32, 31.63], [-5.8, 4.13, 30.6], [-8.62, 4.14, 30.62], [-7.22, 1.68, 30.61], [-7.2, 5.05, 28.38], [-4.33, 5.05, 28.37], [-5.77, 2.48, 28.36], [-5.77, 0.8, 27.15], [-7.21, 1.6, 25.89], [-4.33, 1.61, 25.9], [-5.78, 4.19, 25.91], [-5.77, 2.49, 23.64], [-0.01, 2.49, 23.62], [-7.21, 5.0, 23.65], [-7.21, 3.29, 22.43], [-5.75, 4.13, 21.31], [-0.02, 4.14, 21.31], [-7.21, 1.69, 21.06], [-7.2, 4.76, 19.14], [-4.31, 4.74, 19.13], [-5.77, 2.36, 18.47]], "relaxed_positions_A": [[-5.76, 2.41, 6.77], [-4.32, 0.94, 6.82], [-5.76, 0.01, 8.1], [-4.32, 3.38, 8.12], [-5.76, 2.54, 9.62], [-4.32, 0.84, 9.63], [-5.76, 0.0, 11.07], [-4.32, 3.39, 11.07], [-5.76, 2.55, 12.55], [-4.32, 0.86, 12.53], [-5.76, 5.08, 13.98], [-4.32, 3.38, 14.02], [-5.76, 2.55, 15.52], [-4.32, 0.87, 15.43], [-5.76, 5.05, 16.84], [-4.32, 3.38, 17.09], [-2.88, 2.41, 6.77], [-1.44, 0.94, 6.82], [-2.88, 0.01, 8.1], [-1.44, 3.38, 8.12], [-2.88, 2.54, 9.62], [-1.44, 0.84, 9.63], [-2.88, 0.0, 11.07], [-1.44, 3.39, 11.07], [-2.88, 2.55, 12.55], [-1.44, 0.86, 12.53], [-2.88, 5.08, 13.98], [-1.44, 3.38, 14.01], [-2.88, 2.55, 15.52], [-1.44, 0.87, 15.43], [-2.88, 5.05, 16.83], [-1.44, 3.38, 17.09], [-8.64, 2.41, 6.77], [-7.2, 0.94, 6.82], [-8.64, 0.01, 8.1], [-7.2, 3.38, 8.12], [-8.64, 2.54, 9.62], [-7.2, 0.84, 9.63], [-8.64, 0.0, 11.07], [-7.2, 3.39, 11.07], [-8.64, 2.55, 12.55], [-7.2, 0.86, 12.53], [-8.64, 5.08, 13.98], [-7.2, 3.38, 14.02], [-8.64, 2.55, 15.52], [-7.2, 0.87, 15.43], [0.0, 5.05, 16.84], [-7.2, 3.38, 17.09], [-2.88, 0.68, 31.66], [-1.47, 1.5, 30.63], [-4.29, 1.51, 30.65], [-2.89, 4.12, 30.65], [-2.87, 2.41, 28.42], [-0.0, 2.41, 28.41], [-1.44, 4.92, 28.39], [-1.44, 3.23, 27.18], [-2.88, 4.03, 25.93], [-0.0, 4.05, 25.93], [-1.45, 1.55, 25.95], [-1.46, -0.08, 23.7], [-4.31, -0.09, 23.7], [-2.89, 2.4, 23.63], [-2.89, 0.74, 22.42], [-1.47, 1.57, 21.06], [-4.3, 1.57, 21.06], [-2.88, 4.07, 21.34], [-2.88, 2.35, 18.44], [-8.64, 2.35, 18.46], [-1.46, 4.72, 19.14], [-7.2, 3.22, 31.66], [-5.79, 4.03, 30.63], [-8.61, 4.04, 30.65], [-7.21, 1.58, 30.65], [-7.2, 4.95, 28.42], [-4.32, 4.95, 28.41], [-5.76, 2.38, 28.39], [-5.76, 0.7, 27.18], [-7.2, 1.5, 25.93], [-4.32, 1.51, 25.93], [-5.77, 4.09, 25.95], [-5.76, 2.42, 23.68], [-0.0, 2.41, 23.67], [-7.21, 4.92, 23.7], [-7.21, 3.21, 22.46], [-5.75, 4.05, 21.31], [-0.02, 4.05, 21.31], [-7.21, 1.62, 21.08], [-7.2, 4.71, 19.16], [-4.3, 4.71, 19.14], [-5.76, 2.34, 18.46]], "largest_force_eV_per_A": 0.033}, "run_times": ["structure search with the learned potential PET-MAD and D3 (90 atoms): 162 s on 16 vCPUs (AMD EPYC).", "r²SCAN+rVV10 relaxation of a slab in our DFT code, 5 runs (42 to 90 atoms): 33 to 266 s each on 16 vCPUs (AMD EPYC, Intel Xeon).", "r²SCAN+rVV10 single point of a slab in our DFT code, 5 runs (42 to 90 atoms): 28 to 232 s each on 16 vCPUs (AMD EPYC, Intel Xeon)."]}